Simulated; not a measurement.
{"formula": "NaSr2", "space_group": "I4/mmm", "property": "Bader charges", "method": {"name": "r²SCAN, with Bader's analysis of the density", "program": "our DFT code", "known_error": "In our tests on over 100 crystals, our DFT code's and VASP's mean charges of an element differed by 0.01 e in the median, and by about 0.3 e at most, in perchlorates, where our DFT code's match a calculation with all the electrons."}, "notes": ["A Bader charge is not an oxidation state: in a salt it's usually smaller, and in an alloy it also counts how the atoms share the space.", "Our own script averages the atoms' charges, and gives any maximum of the density on a bond between two like atoms of a non-metal or metalloid to those atoms.", "Electrons between the atoms, as in an electride, count as an atom's unless the density has a maximum there."], "structure": {"cell": {"a": 4.439, "c": 15.289}, "sites": [["Na", "2a", 0, 0, 0], ["Sr", "4e", 0, 0, 0.3463]], "relaxed_in": "r²SCAN", "starting_structure": "a calculated one from the Alexandria database"}, "values": {"mean_charges_e": {"Na": 0.28, "Sr": -0.14}, "mean_basin_volumes_Å3": {"Na": 23.9, "Sr": 63.3}}, "ground_state": {"method": "r²SCAN", "program": "our DFT code", "energy_above_hull_meV_per_atom": 18, "magnetic_order": "none"}, "run_times": {"this_property": ["Our DFT code, r²SCAN single point with Bader charges (3 atoms, 1,728 k-points): 8 s on 4 vCPUs (AMD EPYC)."]}}